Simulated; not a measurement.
{"formula": "K2Sn(NH2)6", "space_group": "R-3", "property": "band gap", "method": {"name": "HSE06, without phonons or spin–orbit coupling, but for the values that name the coupling", "program": "dft", "known_error": "In our tests on 150 semiconductors to which it gave 1 to 4 eV, HSE06 missed the measured gap by 0.3 eV on average, and was up to about 1 eV too narrow in ionic ones."}, "notes": ["The change that spin–orbit coupling makes to the gap is from HSE06 made self-consistent with it."], "values": {"band_gap_eV": 3.84, "gap_type": "direct", "valence_top_at": "Γ", "conduction_bottom_at": "Γ", "least_direct_gap_eV": 3.84, "band_gap_with_spin_orbit_eV": 3.84, "least_direct_gap_with_spin_orbit_eV": 3.84}, "structure": {"cell": {"a": 6.317, "c": 20.026}, "sites": [["K", "6c", 0, 0, 0.178], ["Sn", "3a", 0, 0, 0], ["N", "18f", 0.003, 0.2795, 0.0657], ["H", "18f", 0.0421, 0.7636, 0.2957], ["H", "18f", 0.0692, 0.5534, 0.2584]], "relaxed_in": "r²SCAN", "starting_structure": "a calculated one from the Materials Project"}, "ground_state": {"method": "r²SCAN", "program": "dft", "energy_above_hull_meV_per_atom": 0, "band_gap_eV": 2.96, "band_gap_with_spin_orbit_eV": 2.96, "magnetic_order": "none"}, "run_times": {"this_property": ["HSE06 single point with band energies (21 atoms, 50 k-points, bands at 2 k-points): 15 s on 16 vCPUs (AMD EPYC).", "HSE06 single point (21 atoms, 16 k-points): 7 s on 16 vCPUs (AMD EPYC).", "HSE06+SOC single point (21 atoms, 16 k-points): 24 s on 16 vCPUs (AMD EPYC).", "Together these used 12 vCPU-minutes."]}}